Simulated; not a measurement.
{"formula": "NdMnGe", "space_group": "P4/nmm", "property": "Bader charges", "method": {"name": "r²SCAN, with Bader's analysis of the density", "program": "our DFT code", "known_error": "In our tests on ten compounds of lanthanides with 4f in the core, our DFT code's charge on the lanthanide was 0.03 to 0.08 e higher than VASP's, and no other element's differed by more."}, "notes": ["A Bader charge is not an oxidation state: in a salt it's usually smaller, and in an alloy it also counts how the atoms share the space.", "Our own script averages the atoms' charges, and gives any maximum of the density on a bond between two like atoms of a non-metal or metalloid to those atoms.", "Electrons between the atoms, as in an electride, count as an atom's unless the density has a maximum there.", "The remaining notes are on the crystal's structure and ground state.", "Nd is calculated as trivalent, with its 4f electrons held in the core, so their moment and levels are left out. Its PAW file is pslibrary's, regenerated with an added f projector that was set by agreement with VASP.", "r²SCAN can give a metal moments that are too large, or that the real one lacks, and can choose the wrong order.", "r²SCAN's large moments on Mn made several metals' volumes over 5% too large in our tests."], "values": {"mean_charges_e": {"Nd": 1.21, "Mn": 0.42, "Ge": -1.63}, "mean_basin_volumes_Å3": {"Nd": 23.3, "Mn": 14.8, "Ge": 26.9}}, "structure": {"origin_choice": 2, "cell": {"a": 4.176, "c": 7.454}, "sites": [["Nd", "2c", 0.25, 0.25, 0.3492], ["Mn", "2a", 0.75, 0.25, 0], ["Ge", "2c", 0.25, 0.25, 0.784]], "relaxed_in": "r²SCAN", "starting_structure": "a calculated one from the Materials Project"}, "ground_state": {"method": "r²SCAN", "program": "our DFT code", "energy_above_hull_meV_per_atom": 0, "magnetic_order_without_4f_moments": "antiferromagnetic"}, "run_times": {"this_property": ["Our DFT code, r²SCAN single point with Bader charges (6 atoms, 648 k-points, spin-polarised): 61 s on 4 vCPUs (AMD EPYC)."]}}